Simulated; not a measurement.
{"material": "amorphous La₀.₉Sr₀.₁O₁.₄₅ on Si", "family": "amorphous insulators on silicon, germanium and other cubic channels", "design": {"channel": "Si", "host": "La", "guest": "Sr", "share": 0.1, "nitrogen": 0}, "what": "one periodic stack of amorphous La₀.₉Sr₀.₁O₁.₄₅ and Si(001), with two interfaces", "formula": "La36Sr4O74Si88", "method": "A stack is periodic, with two abrupt interfaces on Si(001), and has no native oxide, interlayer, hydrogen or fixed charge. The insulator has just enough extra anions to take the electrons of the faces' cut bonds. The insulator was melted and quenched between the faces by the learned potential PET-MAD, with every mass set to 25 u, under restraints that keep the channel whole, its back bonds free of anions, the anions apart and the film unpolarised. Then r²SCAN relaxed it for up to about eight steps at one k-point, with the channel's inner planes held, and lined up the two sides by the potentials at their atoms. The insulator's edges are medians over 6 cells of the glass alone, which PET-MAD quenched and r²SCAN relaxed. They are from PBE0 with 1/ε∞ of exact exchange, in one snapshot of PET-MAD's zero-point and 300 K vibrations. The channel's edges are HSE06's at r²SCAN's lattice, with the valence edge raised as spin–orbit coupling raises r²SCAN's. The code is our DFT code, but for the channel's lattice and spin–orbit shift and the glass's ε∞, which are VASP's.", "check_against_measurements": {"summary": "This method failed its check, against internal photoemission from one group on 12 channels and photoemission from seven groups on silicon. Between channels, a change in the insulator's conduction edge over the channel's valence edge was 0.68 eV off (root mean square), where 0.5 was allowed and predicting no change gives 0.70. A change of insulator was 0.69 eV off for electrons, against 0.64, and 0.87 for holes, against 0.92. Without silica, both were about twice as far off as predicting no change. Against internal photoemission, the conduction edges of insulators other than silica lay 0.5 eV too low on silicon, on average, and 0.5 eV too high on germanium. Barriers for holes were 0.7 eV too high on average, and Al₂O₃'s and HfO₂'s on silicon 0.9 to 2.3 eV too high. Nine of the alloy channels weren't compared, SiGe among them. The channel's gap, which the barrier for electrons subtracts, is unchecked, as are the density, the permittivity and the bonds.", "properties": {}}, "caveats": ["The potential feels no long-range field, and it sets where the ions near the interface end up, and so the interface's dipole. Melting eight pairs again in r²SCAN moved their mean barriers by up to 0.7 eV, and the standard errors leave that out.", "A stack has a gap if r²SCAN gives it over 0.3 eV at its one k-point. The others are averaged in, and the mean is unsound if they are the majority.", "By our own rule, a cell is partly crystallised if its cations' strongest Bragg peak is over half a perfect crystal's. Glassy ones have 0.15 to 0.4 of it, and some lie between.", "The hybrid's gaps of these glasses can miss those of real films by about 2 eV either way. Silica's is 9.9 eV against a measured 8.9 (Afanas'ev and Stesmans, 2000)."], "against_photoemission": "This very pair wasn't compared. In the check's AlLaO₃ on Si, the insulator's conduction edge over the channel's valence edge is within 0.1 eV of one group's measured value, and the barrier for holes is 0.36 eV above what follows from that group's gap of the insulator. In the check's LaLuO₃ on Si, the insulator's conduction edge over the channel's valence edge is 0.12 eV below one group's measured value, and the barrier for holes is 0.21 eV above what follows from that group's gap of the insulator. In the check's LaScO₃ on Si, the insulator's conduction edge over the channel's valence edge is 0.18 eV below one group's measured value, and the barrier for holes is within 0.1 eV of what follows from that group's gap of the insulator. This design may miss by another amount.", "this_stack": {"electron_barrier_ev": 0.916, "hole_barrier_ev": 2.679, "r2scan_gap_at_one_k_point_ev": 1.227}, "mean_of_all_stacks": {"electron_barrier_ev": 1.346, "hole_barrier_ev": 2.245, "percent_with_a_gap": 90.0}, "partly_crystallised": false, "strongest_bragg_peak_of_the_cations": 0.345, "mean_atom_of_the_channel_faces": {"bonds_to_insulator_anions": 2.0, "bonds_to_insulator_cations": 0.0, "bonds_along_the_face": 0.0, "share_with_under_four_bonds": 0.0}, "largest_force_left_ev_angstrom": 0.165, "quench_ps": 13.8, "structure_from_learned_potential": {"lattice_angstrom": [[10.88, 0.0, 0.0], [0.0, 10.88, 0.0], [0.0, 0.0, 32.643]], "sites_fractional": [["Si", 0.989, 0.9814, 0.4127], ["Si", 0.2733, 0.2764, 0.4171], ["Si", 0.0238, 0.5121, 0.4209], ["Si", 0.2246, 0.7309, 0.421], ["Si", 0.5163, 0.0136, 0.4111], ["Si", 0.72, 0.2252, 0.4201], ["Si", 0.4905, 0.4771, 0.4183], ["Si", 0.7664, 0.7737, 0.4138], ["Si", 0.13, 0.3802, 0.3759], ["Si", 0.3724, 0.1284, 0.3745], ["Si", 0.1291, 0.8694, 0.3737], ["Si", 0.3768, 0.6266, 0.3804], ["Si", 0.6248, 0.3693, 0.3749], ["Si", 0.8744, 0.1308, 0.3778], ["Si", 0.6283, 0.8774, 0.3712], ["Si", 0.8752, 0.6178, 0.378], ["Si", 0.0014, 0.2527, 0.3352], ["Si", 0.2502, 0.9999, 0.3333], ["Si", 0.9979, 0.7454, 0.3338], ["Si", 0.2546, 0.505, 0.3343], ["Si", 0.499, 0.2499, 0.3324], ["Si", 0.7555, 0.0054, 0.3326], ["Si", 0.4979, 0.7475, 0.3345], ["Si", 0.75, 0.4981, 0.3345], ["Si", 0.125, 0.125, 0.2916], ["Si", 0.375, 0.375, 0.2916], ["Si", 0.125, 0.625, 0.2916], ["Si", 0.375, 0.875, 0.2916], ["Si", 0.625, 0.125, 0.2916], ["Si", 0.875, 0.375, 0.2916], ["Si", 0.625, 0.625, 0.2916], ["Si", 0.875, 0.875, 0.2916], ["Si", 0.0, 0.0, 0.25], ["Si", 0.25, 0.25, 0.25], ["Si", 0.0, 0.5, 0.25], ["Si", 0.25, 0.75, 0.25], ["Si", 0.5, 0.0, 0.25], ["Si", 0.75, 0.25, 0.25], ["Si", 0.5, 0.5, 0.25], ["Si", 0.75, 0.75, 0.25], ["Si", 0.125, 0.375, 0.2083], ["Si", 0.375, 0.125, 0.2083], ["Si", 0.125, 0.875, 0.2083], ["Si", 0.375, 0.625, 0.2083], ["Si", 0.625, 0.375, 0.2083], ["Si", 0.875, 0.125, 0.2083], ["Si", 0.625, 0.875, 0.2083], ["Si", 0.875, 0.625, 0.2083], ["Si", 0.0, 0.25, 0.1666], ["Si", 0.25, 0.0, 0.1666], ["Si", 0.0, 0.75, 0.1666], ["Si", 0.25, 0.5, 0.1666], ["Si", 0.5, 0.25, 0.1666], ["Si", 0.75, 0.0, 0.1666], ["Si", 0.5, 0.75, 0.1666], ["Si", 0.75, 0.5, 0.1666], ["Si", 0.125, 0.125, 0.125], ["Si", 0.375, 0.375, 0.125], ["Si", 0.125, 0.625, 0.125], ["Si", 0.375, 0.875, 0.125], ["Si", 0.625, 0.125, 0.125], ["Si", 0.875, 0.375, 0.125], ["Si", 0.625, 0.625, 0.125], ["Si", 0.875, 0.875, 0.125], ["Si", 0.0127, 0.9902, 0.0827], ["Si", 0.2516, 0.2482, 0.0813], ["Si", 0.003, 0.5024, 0.0818], ["Si", 0.2515, 0.7478, 0.0801], ["Si", 0.5016, 0.0028, 0.0825], ["Si", 0.7533, 0.2426, 0.0859], ["Si", 0.499, 0.5041, 0.0843], ["Si", 0.7484, 0.7513, 0.0829], ["Si", 0.1376, 0.3848, 0.0387], ["Si", 0.3777, 0.1226, 0.0383], ["Si", 0.1303, 0.8686, 0.034], ["Si", 0.3898, 0.6322, 0.0382], ["Si", 0.624, 0.3689, 0.0484], ["Si", 0.8854, 0.1203, 0.0461], ["Si", 0.6313, 0.8827, 0.0407], ["Si", 0.8765, 0.632, 0.0406], ["Si", 0.9811, 0.2696, 0.0068], ["Si", 0.2774, 0.9808, 0.9926], ["Si", 0.9788, 0.7609, 0.9919], ["Si", 0.2934, 0.4891, 0.9956], ["Si", 0.492, 0.273, 0.0017], ["Si", 0.7874, 0.9826, 0.0021], ["Si", 0.4953, 0.7813, 0.9957], ["Si", 0.7616, 0.4772, 0.0096], ["O", 0.2643, 0.8114, 0.8268], ["La", 0.6626, 0.9127, 0.9106], ["Sr", 0.3287, 0.7506, 0.7498], ["O", 0.6906, 0.8516, 0.6492], ["La", 0.8644, 0.402, 0.8294], ["O", 0.8737, 0.3773, 0.9969], ["O", 0.2524, 0.5395, 0.9514], ["La", 0.9893, 0.7317, 0.8719], ["O", 0.1403, 0.0786, 0.6623], ["O", 0.0448, 0.0074, 0.4579], ["O", 0.7833, 0.7386, 0.8872], ["O", 0.0261, 0.2269, 0.8165], ["La", 0.0553, 0.0398, 0.5951], ["O", 0.9708, 0.2579, 0.5589], ["La", 0.3302, 0.6335, 0.8605], ["O", 0.3417, 0.3646, 0.549], ["O", 0.7689, 0.98, 0.5067], ["La", 0.8376, 0.0744, 0.8181], ["O", 0.9692, 0.0393, 0.7557], ["O", 0.4489, 0.122, 0.5075], ["O", 0.2418, 0.9531, 0.7377], ["O", 0.9894, 0.2259, 0.959], ["La", 0.6961, 0.2741, 0.7246], ["La", 0.7635, 0.2629, 0.9368], ["O", 0.12, 0.4504, 0.7669], ["O", 0.7687, 0.7118, 0.7439], ["Sr", 0.6411, 0.5848, 0.6977], ["La", 0.9221, 0.8449, 0.4972], ["O", 0.7462, 0.2813, 0.4651], ["O", 0.0274, 0.8387, 0.6325], ["O", 0.5098, 0.043, 0.8922], ["La", 0.062, 0.4594, 0.9315], ["O", 0.1584, 0.2904, 0.8986], ["O", 0.5881, 0.5256, 0.6271], ["O", 0.7431, 0.0524, 0.9608], ["O", 0.9805, 0.4545, 0.4644], ["La", 0.4865, 0.7789, 0.6221], ["O", 0.4066, 0.3704, 0.8679], ["O", 0.3852, 0.3711, 0.4334], ["O", 0.0065, 0.9444, 0.8523], ["O", 0.1196, 0.6253, 0.4322], ["La", 0.0577, 0.1064, 0.9035], ["O", 0.2333, 0.4732, 0.6654], ["O", 0.6255, 0.7895, 0.5664], ["O", 0.1154, 0.7079, 0.7111], ["O", 0.8509, 0.1601, 0.8834], ["O", 0.4534, 0.9377, 0.4479], ["La", 0.7665, 0.4282, 0.6077], ["La", 0.5292, 0.3792, 0.8112], ["O", 0.274, 0.2453, 0.7443], ["La", 0.7909, 0.1726, 0.5336], ["O", 0.8747, 0.6652, 0.5332], ["La", 0.4523, 0.9395, 0.8332], ["La", 0.3077, 0.4447, 0.7307], ["O", 0.3852, 0.8779, 0.9806], ["O", 0.0876, 0.882, 0.5416], ["O", 0.3724, 0.8933, 0.5436], ["La", 0.3524, 0.1058, 0.6919], ["La", 0.5764, 0.8943, 0.5086], ["O", 0.5195, 0.8212, 0.7802], ["La", 0.1046, 0.6331, 0.6443], ["La", 0.3937, 0.1166, 0.5788], ["O", 0.2823, 0.116, 0.8448], ["La", 0.671, 0.0752, 0.6348], ["O", 0.6102, 0.172, 0.5731], ["La", 0.1532, 0.0089, 0.8018], ["La", 0.691, 0.7235, 0.8123], ["O", 0.4541, 0.9874, 0.633], ["La", 0.2007, 0.3473, 0.83], ["La", 0.0563, 0.9215, 0.7003], ["O", 0.8628, 0.4059, 0.7437], ["O", 0.8818, 0.8729, 0.4224], ["Sr", 0.04, 0.2575, 0.7374], ["O", 0.2529, 0.7879, 0.4659], ["O", 0.8795, 0.8747, 0.9823], ["O", 0.2147, 0.2266, 0.4597], ["O", 0.589, 0.096, 0.7063], ["O", 0.5518, 0.2342, 0.9579], ["O", 0.6168, 0.1157, 0.4285], ["La", 0.9591, 0.5953, 0.7489], ["O", 0.3624, 0.5311, 0.7994], ["O", 0.8569, 0.4388, 0.8989], ["La", 0.7782, 0.5276, 0.4885], ["O", 0.7144, 0.2545, 0.8013], ["O", 0.5387, 0.4143, 0.7364], ["O", 0.666, 0.5105, 0.8375], ["O", 0.197, 0.1287, 0.5442], ["La", 0.237, 0.7434, 0.539], ["La", 0.512, 0.3199, 0.5062], ["O", 0.5154, 0.7438, 0.8682], ["O", 0.7554, 0.2735, 0.6558], ["O", 0.5601, 0.5041, 0.4614], ["O", 0.0121, 0.6951, 0.9486], ["O", 0.7245, 0.7406, 0.4605], ["O", 0.6895, 0.9339, 0.8363], ["O", 0.3837, 0.3701, 0.9861], ["O", 0.5734, 0.7432, 0.9553], ["O", 0.6992, 0.4012, 0.5384], ["O", 0.4723, 0.7227, 0.6917], ["La", 0.135, 0.3143, 0.5215], ["O", 0.9069, 0.624, 0.8167], ["La", 0.2647, 0.0173, 0.4832], ["La", 0.8229, 0.7805, 0.6005], ["La", 0.3761, 0.1987, 0.9109], ["O", 0.2914, 0.6535, 0.5999], ["O", 0.8471, 0.018, 0.5922], ["O", 0.2295, 0.0474, 0.9507], ["Sr", 0.6271, 0.8785, 0.7197], ["La", 0.656, 0.5874, 0.908], ["O", 0.8897, 0.5854, 0.6348], ["La", 0.388, 0.445, 0.6164], ["O", 0.6919, 0.4848, 0.9661], ["O", 0.1249, 0.5457, 0.8691], ["O", 0.3913, 0.2452, 0.6389]]}, "structure_after_r2scan": {"lattice_angstrom": [[10.88, 0.0, 0.0], [0.0, 10.88, 0.0], [0.0, 0.0, 32.643]], "sites_fractional": [["Si", 0.9842, 0.9776, 0.4143], ["Si", 0.2698, 0.2755, 0.4158], ["Si", 0.0216, 0.5144, 0.4209], ["Si", 0.2231, 0.7298, 0.4203], ["Si", 0.5199, 0.0182, 0.4142], ["Si", 0.7238, 0.2278, 0.4199], ["Si", 0.484, 0.4814, 0.4171], ["Si", 0.7651, 0.7675, 0.411], ["Si", 0.1266, 0.3806, 0.3757], ["Si", 0.3743, 0.1274, 0.3754], ["Si", 0.1271, 0.871, 0.3746], ["Si", 0.3725, 0.6276, 0.3788], ["Si", 0.6241, 0.3719, 0.376], ["Si", 0.8742, 0.1289, 0.3781], ["Si", 0.6244, 0.8788, 0.3722], ["Si", 0.8764, 0.6168, 0.3761], ["Si", 0.0001, 0.2512, 0.3349], ["Si", 0.2506, 0.9998, 0.3337], ["Si", 0.9992, 0.7463, 0.3333], ["Si", 0.2524, 0.5034, 0.3337], ["Si", 0.4996, 0.2502, 0.3329], ["Si", 0.7542, 0.0042, 0.3329], ["Si", 0.4972, 0.7486, 0.334], ["Si", 0.7489, 0.4969, 0.3339], ["Si", 0.125, 0.125, 0.2916], ["Si", 0.375, 0.375, 0.2916], ["Si", 0.125, 0.625, 0.2916], ["Si", 0.375, 0.875, 0.2916], ["Si", 0.625, 0.125, 0.2916], ["Si", 0.875, 0.375, 0.2916], ["Si", 0.625, 0.625, 0.2916], ["Si", 0.875, 0.875, 0.2916], ["Si", 0.0, 0.0, 0.25], ["Si", 0.25, 0.25, 0.25], ["Si", 0.0, 0.5, 0.25], ["Si", 0.25, 0.75, 0.25], ["Si", 0.5, 0.0, 0.25], ["Si", 0.75, 0.25, 0.25], ["Si", 0.5, 0.5, 0.25], ["Si", 0.75, 0.75, 0.25], ["Si", 0.125, 0.375, 0.2083], ["Si", 0.375, 0.125, 0.2083], ["Si", 0.125, 0.875, 0.2083], ["Si", 0.375, 0.625, 0.2083], ["Si", 0.625, 0.375, 0.2083], ["Si", 0.875, 0.125, 0.2083], ["Si", 0.625, 0.875, 0.2083], ["Si", 0.875, 0.625, 0.2083], ["Si", 0.0, 0.25, 0.1666], ["Si", 0.25, 0.0, 0.1666], ["Si", 0.0, 0.75, 0.1666], ["Si", 0.25, 0.5, 0.1666], ["Si", 0.5, 0.25, 0.1666], ["Si", 0.75, 0.0, 0.1666], ["Si", 0.5, 0.75, 0.1666], ["Si", 0.75, 0.5, 0.1666], ["Si", 0.125, 0.125, 0.125], ["Si", 0.375, 0.375, 0.125], ["Si", 0.125, 0.625, 0.125], ["Si", 0.375, 0.875, 0.125], ["Si", 0.625, 0.125, 0.125], ["Si", 0.875, 0.375, 0.125], ["Si", 0.625, 0.625, 0.125], ["Si", 0.875, 0.875, 0.125], ["Si", 0.0096, 0.9922, 0.0831], ["Si", 0.2489, 0.2506, 0.0814], ["Si", 0.0001, 0.5033, 0.0818], ["Si", 0.2488, 0.7497, 0.0799], ["Si", 0.4977, 0.0054, 0.0831], ["Si", 0.7495, 0.2457, 0.0863], ["Si", 0.4959, 0.506, 0.0838], ["Si", 0.7472, 0.7513, 0.0839], ["Si", 0.1296, 0.3827, 0.0383], ["Si", 0.3729, 0.1247, 0.0385], ["Si", 0.1236, 0.8704, 0.0343], ["Si", 0.3839, 0.6331, 0.0372], ["Si", 0.6194, 0.3691, 0.048], ["Si", 0.8784, 0.1205, 0.0473], ["Si", 0.6251, 0.8804, 0.0435], ["Si", 0.8728, 0.6332, 0.0409], ["Si", 0.9716, 0.2666, 0.0064], ["Si", 0.2684, 0.9841, 0.9935], ["Si", 0.9695, 0.7662, 0.9919], ["Si", 0.2796, 0.4905, 0.9954], ["Si", 0.4832, 0.2766, 0.0013], ["Si", 0.7747, 0.9833, 0.005], ["Si", 0.4905, 0.7874, 0.9966], ["Si", 0.7567, 0.4797, 0.01], ["O", 0.2236, 0.7868, 0.838], ["La", 0.6561, 0.9366, 0.9083], ["Sr", 0.2787, 0.7413, 0.7548], ["O", 0.6438, 0.8327, 0.65], ["La", 0.8381, 0.4167, 0.8267], ["O", 0.8693, 0.3804, 0.9962], ["O", 0.2371, 0.5377, 0.9506], ["La", 0.9841, 0.7452, 0.8648], ["O", 0.1038, 0.0641, 0.6577], ["O", 0.0358, 0.0015, 0.4602], ["O", 0.7717, 0.7551, 0.886], ["O", 0.9864, 0.2334, 0.8225], ["La", 0.0151, 0.0293, 0.5914], ["O", 0.9255, 0.2181, 0.5507], ["La", 0.3078, 0.6146, 0.8689], ["O", 0.2792, 0.3904, 0.5469], ["O", 0.7163, 0.9419, 0.5101], ["La", 0.8075, 0.0794, 0.818], ["O", 0.9306, 0.0622, 0.7516], ["O", 0.4318, 0.1506, 0.5105], ["O", 0.202, 0.9477, 0.7359], ["O", 0.9724, 0.2179, 0.9591], ["La", 0.6507, 0.2628, 0.7274], ["La", 0.7487, 0.2596, 0.9377], ["O", 0.0646, 0.4517, 0.7672], ["O", 0.7171, 0.7133, 0.7443], ["Sr", 0.596, 0.5711, 0.7002], ["La", 0.8939, 0.8374, 0.4981], ["O", 0.7596, 0.2814, 0.4645], ["O", 0.9745, 0.8299, 0.6338], ["O", 0.481, 0.0464, 0.8929], ["La", 0.0351, 0.4642, 0.9321], ["O", 0.1348, 0.2963, 0.9004], ["O", 0.5329, 0.4958, 0.6317], ["O", 0.7138, 0.0559, 0.9671], ["O", 0.9772, 0.4563, 0.4643], ["La", 0.4421, 0.767, 0.6246], ["O", 0.3759, 0.3759, 0.869], ["O", 0.379, 0.3745, 0.4318], ["O", 0.9875, 0.9566, 0.8446], ["O", 0.1159, 0.6281, 0.4334], ["La", 0.0412, 0.107, 0.8998], ["O", 0.1753, 0.4625, 0.6688], ["O", 0.5751, 0.7425, 0.5679], ["O", 0.0677, 0.7103, 0.7098], ["O", 0.8129, 0.1175, 0.8897], ["O", 0.4589, 0.9494, 0.4529], ["La", 0.7073, 0.4028, 0.6094], ["La", 0.5003, 0.388, 0.8129], ["O", 0.2115, 0.2307, 0.7475], ["La", 0.7294, 0.1492, 0.5314], ["O", 0.84, 0.6592, 0.5313], ["La", 0.4012, 0.9228, 0.8412], ["La", 0.2597, 0.4334, 0.7331], ["O", 0.3781, 0.8823, 0.9831], ["O", 0.0582, 0.8596, 0.5433], ["O", 0.3509, 0.8852, 0.5408], ["La", 0.3092, 0.098, 0.6896], ["La", 0.5515, 0.8164, 0.5039], ["O", 0.4672, 0.8222, 0.7839], ["La", 0.0551, 0.6299, 0.6434], ["La", 0.3706, 0.1044, 0.5786], ["O", 0.2412, 0.114, 0.8489], ["La", 0.6431, 0.0607, 0.6386], ["O", 0.5859, 0.1803, 0.5841], ["La", 0.1221, 0.0494, 0.7937], ["La", 0.6561, 0.7338, 0.8133], ["O", 0.4172, 0.9777, 0.635], ["La", 0.1637, 0.3565, 0.8315], ["La", 0.013, 0.9221, 0.6985], ["O", 0.8048, 0.4196, 0.7397], ["O", 0.876, 0.8692, 0.4227], ["Sr", 0.9849, 0.2739, 0.7284], ["O", 0.2634, 0.7837, 0.4647], ["O", 0.8699, 0.8806, 0.9839], ["O", 0.2111, 0.2254, 0.4585], ["O", 0.54, 0.0902, 0.7074], ["O", 0.5369, 0.2427, 0.9563], ["O", 0.6213, 0.1198, 0.4303], ["La", 0.9098, 0.6031, 0.7455], ["O", 0.3176, 0.5201, 0.8004], ["O", 0.835, 0.4265, 0.8972], ["La", 0.7635, 0.508, 0.4881], ["O", 0.6882, 0.2632, 0.8035], ["O", 0.4878, 0.399, 0.7381], ["O", 0.6395, 0.5192, 0.8384], ["O", 0.1741, 0.1162, 0.5435], ["La", 0.2131, 0.7299, 0.537], ["La", 0.4562, 0.3498, 0.5081], ["O", 0.4876, 0.7347, 0.871], ["O", 0.7314, 0.2522, 0.6618], ["O", 0.5411, 0.5188, 0.4618], ["O", 0.0, 0.7013, 0.9482], ["O", 0.7215, 0.721, 0.4563], ["O", 0.6558, 0.9409, 0.834], ["O", 0.3727, 0.3731, 0.9874], ["O", 0.5699, 0.7565, 0.9561], ["O", 0.6577, 0.3944, 0.5373], ["O", 0.4225, 0.7067, 0.6947], ["La", 0.0909, 0.2936, 0.5168], ["O", 0.8795, 0.6408, 0.814], ["La", 0.2623, 0.0147, 0.4832], ["La", 0.777, 0.7641, 0.5997], ["La", 0.3525, 0.2034, 0.912], ["O", 0.244, 0.6506, 0.6016], ["O", 0.8029, 0.0014, 0.5909], ["O", 0.2168, 0.0469, 0.9515], ["Sr", 0.5657, 0.8696, 0.7209], ["La", 0.6504, 0.6036, 0.9093], ["O", 0.8419, 0.5699, 0.6314], ["La", 0.3282, 0.4363, 0.6181], ["O", 0.6857, 0.4934, 0.9669], ["O", 0.0913, 0.5412, 0.8689], ["O", 0.3354, 0.2347, 0.6359]]}, "definitions": "The barrier for holes is the channel's valence edge less the insulator's, and that for electrons is the insulator's conduction edge less the channel's. By our own rule, the glass's valence edge passes over one filled level for every 20 anions, which in oxides usually puts it 0.2 to 0.7 eV under the highest, and with nitrogen can put it further. Its conduction edge passes over up to as many empty levels that are spread over fewer than ten atoms.", "run_times": ["r²SCAN and HSE06 on the channel's crystal in our DFT code (8 atoms): 26 s on 16 vCPUs (Intel Xeon).", "melt, quench and vibrations of the glass with PET-MAD, 6 runs (93 atoms): 1,514 to 1,642 s each on 4 vCPUs (AMD EPYC).", "r²SCAN relaxation of the glass in our DFT code, 6 runs (93 atoms): 165 to 1,077 s each on 16 vCPUs (AMD EPYC, Intel Xeon).", "levels of the glass in our DFT code, once with HSE06 and twice with dielectric-dependent PBE0, 6 runs (93 atoms): 235 to 712 s each on 16 vCPUs (AMD EPYC, Intel Xeon).", "melt and quench of the insulator on the channel with PET-MAD, 10 runs (202 atoms): 482 to 1,127 s each on 16 vCPUs (AMD EPYC, Intel Xeon).", "r²SCAN relaxation of the stack in our DFT code, 10 runs (202 atoms): 127 to 354 s each on 16 vCPUs (AMD EPYC, Intel Xeon)."]}